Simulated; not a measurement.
{"formula": "TiMnAl2", "space_group": "P4/mmm", "property": "magnetic moments under pressure", "method": {"name": "r²SCAN, from cells of slightly less and more volume with the shape and atoms relaxed, at 0 K", "program": "dft", "known_error": "In our tests of r²SCAN on three strongly magnetic metals, the net moment's fall with pressure was within 12% of the measured one in two of them, but three times too small in YFe₂, and in 29 crystals whose d ln m/d ln V was 1 or more, another meta-GGA found no magnetic order in half, and typically differed by a factor of two in the rest."}, "notes": ["The remaining notes are on the crystal's structure and ground state.", "r²SCAN can give a metal moments that are too large, or that the real one lacks, and can choose the wrong order."], "caution": "The crystal's structure or ground state is in some doubt; see the notes after the results.", "values": {"log_moment_slope_with_log_volume": 1.48, "hydrostatic_bulk_modulus_GPa": 97.0}, "structure": {"cell": {"a": 2.801, "c": 7.616}, "sites": [["Ti", "1a", 0, 0, 0], ["Mn", "1b", 0, 0, 0.5], ["Al", "2h", 0.5, 0.5, 0.2665]], "relaxed_in": "r²SCAN", "starting_structure": "a calculated one from the Alexandria database"}, "ground_state": {"method": "r²SCAN", "program": "dft", "energy_above_hull_meV_per_atom": 25, "magnetic_order": "ferromagnetic", "kind_of_order_is_decided_in_this_method": false}, "notes_on_the_results": {"notes": ["With 2% less and more volume (steps of 0.02 in ln V), and the shape and atoms relaxed, in the same magnetic order, the pressure changes by +2.00 and −1.88 GPa, which is a bulk modulus of 97.0 GPa. Each 1% of volume changes a by 0.25% and c by 0.51%.", "The integral of the spin density's size, which is 0.91 μB per atom, changes by −2.99% when squeezed and by +2.95% when stretched, so d ln m/d ln V is 1.48. The net moment changes by −0.096 and +0.109 μB per formula unit.", "The remaining notes are on the crystal's structure and ground state.", "The magnetic order is undecided, since the lowest states are too close to rank with confidence."]}, "run_times": {"this_property": ["r²SCAN relaxation in a fixed cell, 7 runs (4 atoms, 3,468 k-points, spin-polarised): from 9 s (1 step) to 17 s (3 steps) on 16 vCPUs (AMD EPYC), summing to 89 s."]}}